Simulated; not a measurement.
{"formula": "Co5As2", "space_group": "P6_3cm", "property": "relaxed structure and formation energy", "method": {"name": "r²SCAN", "program": "dft", "known_error": "On magnetic metals in our tests, it missed measured formation enthalpies by 0.08 eV per atom and volumes by 2% on average. Its competing phases and elements may have used any of our builds. Put on one zero, their energies agreed within 0.13 meV per atom in nine of ten, but about one magnetic run in fifty ended in another state."}, "notes": ["A learned potential took the relaxation's first steps, and DFT finished it. No distortion of lower symmetry was looked for, except any that an order of spins or orbitals brings, so the crystal may be unstable against one.", "The hull is built from a list of measured and predicted phases of these elements, in the same method. Most of those were relaxed by a learned potential and then loosely by DFT, which in a few left the potential's cell as it was.", "In our tests the cohesive energies of 22 transition metals missed by 0.4 eV per atom on average, and a compound carries its elements' errors in proportion.", "The states at the Fermi level are averaged over about 0.1 eV.", "A label such as Co1 counts that element's sites, in the structure's order.", "Our list of phases has no other structure of this formula, so none was compared.", "r²SCAN puts the magnetic metals Cr, Fe and Co too low in energy beside many of their compounds, so one that has been made can seem unstable, most of all where that element is among its competing phases. In our tests, the formation energies of CoSb, Co₂P, Zr₂Co, HfCo₂, FeGe, FeSi and Cr₃Si lay about 0.1 to 0.2 eV per atom above measured ones, but those of Pt's alloys with Cr or Fe (CrPt₃, FePt, FePt₃ and Fe₃Pt) lay about as far below.", "r²SCAN can give a metal moments that are too large, or that the real one lacks, and can choose the wrong order."], "structure": {"cell": {"a": 6.76, "c": 12.276}, "sites": [["Co", "2a", 0, 0, 0], ["Co", "4b", "1/3", "2/3", 0.1378], ["Co", "6c", 0.2717, 0, 0.1706], ["Co", "6c", 0.3133, 0, 0.3741], ["Co", "6c", 0.3669, 0, 0.9738], ["Co", "6c", 0.362, 0, 0.7675], ["As", "2a", 0, 0, 0.3049], ["As", "4b", "1/3", "2/3", 0.3346], ["As", "6c", 0.3311, 0, 0.5677]], "relaxed_in": "r²SCAN", "before_relaxation": {"source": "a calculated one from the Materials Project", "space_group": "P6_3cm", "cell": {"a": 6.787, "c": 12.379}, "sites": [["Co", "2a", 0, 0, 0], ["Co", "4b", "1/3", "2/3", 0.1387], ["Co", "6c", 0.2706, 0, 0.1703], ["Co", "6c", 0.3069, 0, 0.3752], ["Co", "6c", 0.37, 0, 0.9761], ["Co", "6c", 0.3736, 0, 0.7651], ["As", "2a", 0, 0, 0.2978], ["As", "4b", "1/3", "2/3", 0.3429], ["As", "6c", 0.3286, 0, 0.5689]]}}, "values": {"formation_energy_eV_per_atom": 0.015, "energy_above_hull_meV_per_atom": 134, "cohesive_energy_eV_per_atom": 4.18, "band_gap_eV": 0.0, "states_at_fermi_level_per_eV_per_atom": 0.65, "unenhanced_sommerfeld_coefficient_mJ_per_K2_per_mol_of_atoms": 1.52, "density_g_per_cm3": 9.11, "volume_Å3_per_atom": 11.57, "magnetic_order": "ferromagnetic", "kind_of_order_is_decided_in_this_method": true, "net_moment_μB_per_formula_unit": 5.47, "dimensions_of_bonding": 3, "is_polar": true, "nearest_neighbours_Å": {"Co–As": 2.28}, "neighbours": {"Co1 and Co6": "4 As at 2.31 to 2.49 Å and 9 Co at 2.50 to 2.78 Å [CoAs₄ tetrahedron, angles 96 to 115°]", "Co2": "4 As at 2.42 Å and 9 Co (3 at 2.52, 3 at 2.69 and 3 at 2.94 Å) [CoAs₄ tetrahedron]", "Co3": "3 As (2 at 2.42 and 1 at 2.47 Å) and 8 Co at 2.50 to 2.78 Å [1 more As at 2.97 Å]", "Co4": "4 As (1 at 2.28, 2 at 2.37 and 1 at 2.38 Å) and 8 Co at 2.48 to 2.65 Å [CoAs₄ tetrahedron, angles 100 to 115°]", "Co5": "5 As (1 at 2.34, 2 at 2.63 and 2 at 2.75 Å) and 8 Co (6 at 2.48 to 2.62 and 2 at 2.94 Å) [1 more As at 3.23 Å]", "As1": "10 Co at 2.28 to 2.49 Å", "As2": "10 Co (7 at 2.31 to 2.42 and 3 at 2.75 Å)", "As3": "10 Co at 2.34 to 2.63 Å"}, "lowest_mixture_of_other_formulas": [{"formula": "Co", "share_of_atoms": 0.571}, {"formula": "CoAs2", "space_group": "P2_1/c", "share_of_atoms": 0.429, "formation_energy_eV_per_atom": -0.277, "structure_is_from": "the Materials Project"}], "energy_above_that_mixture_meV_per_atom": 134}, "measured": ["Measured on Co5As2 (phase not stated): formation enthalpy -111.3 kJ/mol, or -0.1648 eV/atom.", "Measured on Co5As2 (phase not stated): formation enthalpy -111.3 kJ/mol."], "notes_on_the_results": {"notes": ["Through its 3 to 5 As, each Co shares a face with 0 to 1 Co, edges with 6 to 11 Co, and corners with 15 to 24 Co (Co–As–Co 63 to 178°).", "The formation energy is relative to ferromagnetic fcc Co (lower in r²SCAN than its usual form) and black As (not its usual form).", "The relaxed crystal is itself among the listed phases, one from the Materials Project, and the Materials Project or the COD lists a sample in its space group."]}, "run_times": {"relaxation_and_ground_state": ["The learned potential PET-OMat, first guess at the structure, which DFT may not use (42 atoms): 13 s on 4 vCPUs (Intel Xeon).", "r²SCAN single point, 4 runs (42 atoms): from 84 s (144 k-points, light settings) to 11 min (144 k-points, spin-polarised, light settings) on 4 vCPUs (Intel Xeon), summing to 20 min.", "r²SCAN single point, 2 runs (42 atoms, spin-polarised): 1.8 min (144 k-points, light settings) and 3.3 min (256 k-points) on 16 vCPUs (AMD EPYC).", "r²SCAN single point (42 atoms, 256 k-points, spin-polarised): 7 s on one H100 GPU.", "r²SCAN relaxation, 2 runs (42 atoms, 108 k-points, spin-polarised): 3.6 min (6 steps) and 5.3 min (8 steps) on 16 vCPUs.", "r²SCAN single point, 5 runs (spin-polarised, light settings): from 4.1 min (42 atoms, 144 k-points) to 22 min (84 atoms, 72 k-points) on 16 vCPUs (AMD EPYC), summing to 47 min.", "r²SCAN single point, 7 runs (42 atoms, 144 k-points, spin-polarised, light settings): 17 s to 4.1 min each on one H100 GPU, summing to 17 min.", "r²SCAN single point, 13 runs (42 atoms, 144 k-points, spin-polarised, light settings): 10 to 34 min each on 32 vCPUs, summing to 4.5 h.", "r²SCAN single point, 8 runs (42 atoms, 144 k-points, spin-polarised, light settings): 29 to 66 min each on 4 vCPUs, summing to 6.2 h.", "r²SCAN single point, with its SCF unconverged, 9 runs (42 atoms, 144 k-points, spin-polarised, light settings): 11 to 23 min each on 16 vCPUs, summing to 2.3 h.", "r²SCAN single point, with its SCF unconverged, 7 runs (42 atoms, 144 k-points, spin-polarised, light settings): 72 to 95 min each on 4 vCPUs, summing to 9.7 h.", "r²SCAN single point with band energies (42 atoms, 256 k-points, bands at 64 k-points, spin-polarised): 3.4 min on 16 vCPUs (AMD EPYC).", "r²SCAN single point with band energies (42 atoms, 256 k-points, bands at 32 k-points, spin-polarised): 9 s on one H100 GPU.", "Together these used 262 vCPU-hours and 17 min of an H100."]}}